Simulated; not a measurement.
{"formula": "(O2)PtF6", "space_group": "R-3", "property": "band gap", "method": {"name": "HSE06, without phonons or spin–orbit coupling", "program": "dft", "known_error": "In our one test on a magnet of a 4d or 5d metal HSE06's gap was about 2 eV wider than the measured one, and in 44 magnetic insulators of 3d metals it missed by 0.7 eV on average."}, "notes": ["HSE06 with spin–orbit coupling isn't set up here for magnets.", "Spin–orbit coupling, which is left out, may change this gap.", "Coordinates of k are in the reciprocal axes of the conventional cell.", "The remaining notes are on the crystal's structure and ground state.", "The magnetic orders were compared without spin–orbit coupling, which is strong on Pt, and can change which is lowest.", "r²SCAN+rVV10 can give a metal moments that are too large, or that the real one lacks, and can choose the wrong order."], "caution": "The crystal's structure or ground state is in some doubt; see the notes after the results.", "structure": {"cell": {"a": 14.583, "c": 7.833}, "sites": [["Pt", "3a", 0, 0, 0], ["Pt", "9e", 0.5, 0, 0], ["O", "6c", 0, 0, 0.4259], ["O", "18f", 0.0263, 0.4927, 0.4534], ["F", "18f", 0.0246, 0.2915, 0.292], ["F", "18f", 0.0333, 0.9159, 0.8606], ["F", "18f", 0.0728, 0.5773, 0.8019], ["F", "18f", 0.087, 0.8746, 0.4651]], "relaxed_in": "r²SCAN+rVV10", "starting_structure": "a calculated one from the Materials Project"}, "values": {"band_gap_eV": 0.07, "gap_type": "direct", "valence_top_at": "zone-boundary point k = (0.5, 0, 0.5)", "conduction_bottom_at": "zone-boundary point k = (0.5, 0, 0.5)", "least_direct_gap_eV": 0.07, "band_gap_with_spin_orbit_eV": null, "sizes_of_the_largest_moments_within_atomic_spheres_μB": {"Pt": 0.6, "O": 0.43, "F": 0.12}}, "ground_state": {"method": "r²SCAN+rVV10", "program": "dft", "energy_above_hull_meV_per_atom": 0, "band_gap_eV": 0.0, "band_gap_with_spin_orbit_eV": 0.0, "magnetic_order": "ferrimagnetic", "kind_of_order_is_decided_in_this_method": false}, "notes_on_the_results": {"notes": ["Both edges belong to the spin of the negative moments.", "The remaining notes are on the crystal's structure and ground state.", "The crystal's relaxation moved far from the starting structure.", "The crystal's relaxation began in space group Ia-3 with 36 atoms in the primitive cell, and didn't keep that symmetry.", "The magnetic order is undecided, since the states that were compared may fill their orbitals differently.", "The crystal's O₂ or O₃ groups have unpaired electrons, which r²SCAN+rVV10 spreads into a band. The superoxides of K, Rb and Cs are really insulators (Kováčik et al., 2012, arXiv:1206.1423), and this crystal may well be one too."]}, "run_times": {"this_property": ["HSE06 single point with band energies, 3 runs (36 atoms, 32 k-points, spin-polarised): from 2.0 min (bands at 7 k-points) to 2.4 min (bands at 2 k-points) on 32 vCPUs (Intel Xeon), summing to 6.6 min.", "PBEsol+U single point, 8 runs (36 atoms, 5 k-points, spin-polarised): 18 to 27 s each on 4 vCPUs (Intel Xeon), summing to 3.1 min.", "PBEsol+U search for the lowest filling of the orbitals (36 atoms, 5 k-points, spin-polarised, light settings): 4.2 min on 4 vCPUs (Intel Xeon).", "Together these used 4.0 vCPU-hours."]}}